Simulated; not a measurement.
{"formula": "Ba2Au4BiSb3", "space_group": "P-4m2", "property": "Bader charges", "method": {"name": "r²SCAN+rVV10, with Bader's analysis of the density", "program": "our DFT code", "known_error": "In our tests on over 100 crystals, our DFT code's and VASP's mean charges of an element differed by 0.01 e in the median, and by about 0.3 e at most, in perchlorates, where our DFT code's match a calculation with all the electrons."}, "notes": ["Sites are numbered by element in the order of the structure's list, and are given only where an element's atoms differ by 0.05 e or more.", "A Bader charge is not an oxidation state: in a salt it's usually smaller, and in an alloy it also counts how the atoms share the space.", "Our own script averages the atoms' charges, and gives any maximum of the density on a bond between two like atoms of a non-metal or metalloid to those atoms.", "Electrons between the atoms, as in an electride, count as an atom's unless the density has a maximum there.", "The values leave out spin–orbit coupling."], "values": {"mean_charges_e": {"Ba": 1.34, "Au": -0.74, "Bi": 0.17, "Sb": 0.03}, "charges_of_unlike_sites_e": {"Au1": -0.66, "Au2": -0.66, "Au3": -0.82, "Sb1": -0.03, "Sb2": 0.06}, "mean_basin_volumes_Å3": {"Ba": 27.2, "Au": 26.4, "Bi": 28.2, "Sb": 26.8}}, "structure": {"cell": {"a": 4.904, "c": 11.173}, "sites": [["Ba", "2g", 0, 0.5, 0.2351], ["Au", "1a", 0, 0, 0], ["Au", "1b", 0.5, 0.5, 0], ["Au", "2g", 0, 0.5, 0.6369], ["Bi", "1c", 0.5, 0.5, 0.5], ["Sb", "1d", 0, 0, 0.5], ["Sb", "2g", 0, 0.5, 0.8763]], "relaxed_in": "r²SCAN+rVV10", "starting_structure": "a calculated one from the Alexandria database"}, "ground_state": {"method": "r²SCAN+rVV10", "program": "our DFT code", "energy_above_hull_meV_per_atom": 9, "magnetic_order": "none"}, "run_times": {"this_property": ["Our DFT code, r²SCAN+rVV10 single point with Bader charges (10 atoms, 300 k-points): 52 s on 4 vCPUs (AMD EPYC)."]}}